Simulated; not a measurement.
{"formula": "Sr2Zn3Sn5", "space_group": "Ibam", "property": "Bader charges", "method": {"name": "r²SCAN, with Bader's analysis of the density", "program": "our DFT code", "known_error": "In our tests on over 100 crystals, our DFT code's and VASP's mean charges of an element differed by 0.01 e in the median, and by about 0.3 e at most, in perchlorates, where our DFT code's match a calculation with all the electrons."}, "notes": ["Sites are numbered by element in the order of the structure's list, and are given only where an element's atoms differ by 0.05 e or more.", "A Bader charge is not an oxidation state: in a salt it's usually smaller, and in an alloy it also counts how the atoms share the space.", "Our own script averages the atoms' charges, and gives any maximum of the density on a bond between two like atoms of a non-metal or metalloid to those atoms.", "Electrons between the atoms, as in an electride, count as an atom's unless the density has a maximum there.", "The values leave out spin–orbit coupling.", "The remaining notes are on the crystal's structure and ground state.", "r²SCAN puts grey tin, the reference for Sn, about 0.1 eV per atom too far below white tin, the metal (against the real difference in Mehl et al., arXiv:2010.07168). So a metal's formation energy can be about 0.1 eV too high for each Sn atom, as our fit to measured intermetallics also finds, with a wide scatter. That changes its energy above the hull only where elemental Sn is a competing phase."], "values": {"mean_charges_e": {"Sr": 1.43, "Zn": -0.17, "Sn": -0.47}, "charges_of_unlike_sites_e": {"Sn1": -0.42, "Sn2": -0.4, "Sn3": -0.57}, "mean_basin_volumes_Å3": {"Sr": 21.5, "Zn": 20.2, "Sn": 31.5}}, "structure": {"cell": {"a": 11.007, "b": 13.884, "c": 6.841}, "sites": [["Sr", "8j", 0.2423, 0.1258, 0], ["Zn", "4a", 0, 0, 0.25], ["Zn", "8j", 0.1293, 0.3769, 0], ["Sn", "4b", 0.5, 0, 0.25], ["Sn", "8g", 0, 0.258, 0.25], ["Sn", "8j", 0.1332, 0.8871, 0]], "relaxed_in": "r²SCAN", "starting_structure": "a calculated one from the Alexandria database"}, "ground_state": {"method": "r²SCAN", "program": "our DFT code", "energy_above_hull_meV_per_atom": 57, "magnetic_order": "none"}, "run_times": {"this_property": ["Our DFT code, r²SCAN single point with Bader charges (20 atoms, 192 k-points): 16 s on 16 vCPUs (AMD EPYC)."]}}